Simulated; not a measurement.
{"formula": "TbVO4", "space_group": "I4_1/amd", "property": "the elastic constants, and the bulk, shear and Young's moduli", "method": {"name": "small strains, starting from the crystal as relaxed in LDA", "program": "our DFT code", "run_in": "LDA", "as_run": ["Our DFT code strained the relaxed crystal, in LDA."], "in_general": "The cell is strained slightly along each independent direction, its atoms are relaxed, and the elastic constants are read from the stresses, in the ground state's own method and magnetic order. The moduli are Hill's means for a dense polycrystal at 0 K. They say how a perfect crystal gives at first, and nothing of when it yields or breaks. Our DFT code, VASP or ABINIT gives the forces and stresses, and our own scripts fit the constants to them. Outside our DFT code they also relax the atoms, and they correct VASP's stress for its cutoff.", "caveats": ["Our PAW files hold the 4f electrons of Tb in the core, as those of a trivalent ion, so its 4f moments and levels are left out unless a method treats that shell by name."]}, "notes": ["Our DFT code strained the relaxed crystal, in LDA."], "caution": "Some of these results are doubtful; see the notes after them.", "values": {"bulk_modulus_in_GPa": 155, "shear_modulus_in_GPa": 53, "Young's_modulus_in_GPa": 143}, "structure": {"origin_choice": 2, "cell": {"a": 7.067, "c": 6.195}, "sites": [["Tb", "4a", 0, 0.75, 0.125], ["V", "4b", 0, 0.25, 0.375], ["O", "16h", 0, 0.0658, 0.1998]], "relaxed_in": "LDA", "starting_structure": "a measured one from the Crystallography Open Database"}, "notes_on_the_results": {"notes": ["Elastic constants in GPa (atoms relaxed under strains of about 1%, x along a and y in the plane of a and b): C₁₁ = 282, C₁₂ = 57.0, C₁₃ = 95.2, C₃₃ = 350, C₄₄ = 46.8, C₆₆ = 15.6.", "A polycrystal, by Hill's mean: bulk modulus 155 GPa, shear modulus 53.1 GPa, Young's modulus 143 GPa, Poisson's ratio 0.35. The crystal is so anisotropic that the mean is only a rough guide, since Reuss's and Voigt's bounds put the shear modulus between 39.9 and 66.3 GPa."]}, "run_times": {"this_calculation": ["Our DFT code, LDA relaxation in a fixed cell for the elastic constants, 4 runs (12 atoms, 5×5×5 k-mesh): from 12 s (4 steps) to 60 s (6 steps) on 4 vCPUs, summing to 1.8 min."]}}